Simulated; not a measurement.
{"formula": "Ge3Sb2O9", "space_group": "P6_3/m", "property": "lattice thermal conductivity", "of": {"temperature_K": 600}, "method": {"name": "the phonons' Boltzmann equation by relaxation times, with three-phonon and isotope scattering, and wave-like tunnelling between branches, on forces from r²SCAN+rVV10", "program": "The DFT code and phono3py 4.13, with our own scripts for the force constants", "known_error": "In our tests near 300 K, some in PBEsol, crystals that were too anharmonic for this method or had imaginary modes came out at 0.3 to 4 times the measured value."}, "notes": ["An element's sites are numbered in the order in which the structure lists them.", "The values leave out spin–orbit coupling.", "The remaining notes are on the crystal's structure and ground state.", "The gap in r²SCAN+rVV10 is typically 20 to 30% too narrow, by our tests."], "caution": "Some of these results are doubtful; see the notes after them.", "structure": {"cell": {"a": 7.061, "c": 9.54}, "sites": [["Ge", "6h", 0.0815, 0.29, 0.25], ["Sb", "4f", "1/3", "2/3", 0.5184], ["O", "6h", 0.2649, 0.1917, 0.25], ["O", "12i", 0.0976, 0.433, 0.0985]], "relaxed_in": "r²SCAN+rVV10", "starting_structure": "a measured one from the Crystallography Open Database"}, "values": {"conductivity_W_per_m_K": null}, "ground_state": {"method": "r²SCAN+rVV10", "program": "dft", "energy_above_hull_meV_per_atom": 54, "magnetic_order": "none"}, "notes_on_the_results": {"notes": ["The conductivity isn't settled, since the fitted force constants give imaginary phonons, among them one of 15i cm⁻¹ at M (in the Brillouin zone of P6_3/m), with 79% of its kinetic energy on O (68% on O2 and 11% on O1) and 16% on Sb, so the crystal may be unstable at 0 K in this method, though the error from the fit or the k-points can be as large in a soft mode.", "With the imaginary modes simply left out, phono3py gives 0.83 W/(m K) at 600 K, as a mean over directions, with principal values from 0.70 to 0.89. That is by relaxation times and tunnelling, and without four-phonon scattering. It may be far off, and counts as no value. In our test in DFT, five real crystals with modes of up to 110i cm⁻¹ came out at 0.3 to 1.9 times their measured conductivities.", "In its harmonic spectrum, by frozen waves, a mode at Γ or on the zone's boundary is too soft, beside the calculation's noise, to be sure of its frequency or that it's real."]}, "run_times": {"this_property": ["Drawing of randomly displaced supercells: 3 s on 4 vCPUs (AMD EPYC).", "r²SCAN+rVV10 single point, 50 runs: from 9 s (84 atoms, 2 k-points) to 46 s (140 atoms, 6 k-points) on 16 vCPUs (AMD EPYC), summing to 15 min.", "r²SCAN+rVV10 single point, 4 runs (84 atoms, 1 k-point): 18 to 21 s each on 4 vCPUs (AMD EPYC), summing to 78 s.", "r²SCAN DFPT permittivity and Born charges with their ground state (28 atoms, 48 k-points, further k-points of its own for the field's response): 24 s on 16 vCPUs (AMD EPYC).", "phono3py, harmonic phonons, after a fit of force constants to given forces (28 atoms, 245 q-points): 99 s on 16 vCPUs (AMD EPYC).", "phono3py, phonon Boltzmann transport by relaxation times with three-phonon scattering, after a fit of force constants to given forces (28 atoms, 245 q-points): 4.0 min on 16 vCPUs (AMD EPYC).", "Together these used 5.8 vCPU-hours."]}}